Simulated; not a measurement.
{"series": "The ions of MHF4, in the gas", "what_changes": "the central atom, M", "about": "These values are gathered from the members' own records, and the series may have further members that aren't given here. A pair of members is compared in the methods that have both. The methods disagree on it if two put it in opposite orders, each by more than any stated margin, and it's otherwise too close to tell if one is within that margin. Signs are counted likewise. A percentage is null where the mean size is within the margin. Agreement between methods doesn't show that they're right.", "quantities": [{"quantity": "the vertical ionisation energy, in eV", "methods_and_checks": ["Single points in PySCF, in a triple-zeta basis with diffuse functions (quadruple zeta for CCSD(T)), on ωB97X-D3(BJ) structures, with a shared spin–orbit shift and, unless the value is vertical, zero-point energy. A member may never have been made. The check that follows covers only the members that are marked as within it. On 24 measured vertical ionisation energies of transition metals' compounds (d⁰ and d¹⁰ halides and oxides, metallocenes and two carbonyls), ωB97M-V is off by a mean of 0.22 eV (2.3%), which passes the limit of 5% that was set beforehand, as do its trends."], "members": [{"member": "TaHF4", "ωB97M-V": 12.94, "PBE0-D3(BJ)": 12.69, "r²SCAN-D4": 12.44, "B2GP-PLYP-D3(BJ)": 12.76, "CCSD(T)": 12.86}, {"member": "MoHF4", "note": "CCSD(T) is unsure, since its triples move it by 0.65 eV for this value.", "ωB97M-V": 10.42, "PBE0-D3(BJ)": 10.31, "r²SCAN-D4": 9.87, "B2GP-PLYP-D3(BJ)": 10.12, "CCSD(T)": 10.21}, {"member": "WHF4", "ωB97M-V": 9.69, "PBE0-D3(BJ)": 9.56, "r²SCAN-D4": 9.25, "B2GP-PLYP-D3(BJ)": 9.46, "CCSD(T)": 9.52}], "agreement": {"margin": 0.05, "all methods": {"on_each_member's_sign": {"agree": 3, "disagree": 0}, "on_each_pair's_order": {"agree": 3, "disagree": 0}}, "PBE0-D3(BJ) against ωB97M-V": {"on_each_member's_sign": {"agree": 3, "disagree": 0}, "on_each_pair's_order": {"agree": 3, "disagree": 0}, "mean_difference": -0.163, "mean_absolute_difference_as_percent_of_the_mean_size": 1.5, "mean_absolute_difference_in_changes_between_members_as_percent_of_their_mean_size": 4.3}, "r²SCAN-D4 against ωB97M-V": {"on_each_member's_sign": {"agree": 3, "disagree": 0}, "on_each_pair's_order": {"agree": 3, "disagree": 0}, "mean_difference": -0.497, "mean_absolute_difference_as_percent_of_the_mean_size": 4.5, "mean_absolute_difference_in_changes_between_members_as_percent_of_their_mean_size": 3.4}, "B2GP-PLYP-D3(BJ) against ωB97M-V": {"on_each_member's_sign": {"agree": 3, "disagree": 0}, "on_each_pair's_order": {"agree": 3, "disagree": 0}, "mean_difference": -0.237, "mean_absolute_difference_as_percent_of_the_mean_size": 2.1, "mean_absolute_difference_in_changes_between_members_as_percent_of_their_mean_size": 3.7}, "CCSD(T) against ωB97M-V": {"on_each_member's_sign": {"agree": 3, "disagree": 0}, "on_each_pair's_order": {"agree": 3, "disagree": 0}, "mean_difference": -0.153, "mean_absolute_difference_as_percent_of_the_mean_size": 1.4, "mean_absolute_difference_in_changes_between_members_as_percent_of_their_mean_size": 4.0}}}, {"quantity": "the adiabatic ionisation energy, in eV", "methods_and_checks": ["Single points in PySCF, in a triple-zeta basis with diffuse functions (quadruple zeta for CCSD(T)), on ωB97X-D3(BJ) structures, with a shared spin–orbit shift and, unless the value is vertical, zero-point energy. A member may never have been made. Each ion has the lowest form that any start reached. Other isomers weren't searched for, and may lie lower. The check that follows covers only the members that are marked as within it. On 23 measured adiabatic ionisation energies of transition metals' compounds (small oxides, carbonyls, Cp compounds and three monofluorides), ωB97M-V is off by a mean of 0.22 eV (2.9%), which passes the limit of 5% that was set beforehand, as do its trends."], "members": [{"member": "TaHF4", "note": "TaHF4⁺ has 1 stretched or broken Ta–H bond (2.98 Å) and 1 new F–H contact at a bonding distance (0.94 Å). So this value isn't comparable with an intact ion's.", "ωB97M-V": 10.12, "PBE0-D3(BJ)": 10.1, "r²SCAN-D4": 10.2, "B2GP-PLYP-D3(BJ)": 10.15, "CCSD(T)": 10.13}, {"member": "MoHF4", "note": "MoHF4⁺ has 1 stretched or broken Mo–H bond (2.77 Å) and 1 new F–H contact at a bonding distance (0.94 Å). So this value isn't comparable with an intact ion's. In ωB97M-V, MoHF4⁺ is a mixture of spins (⟨S²⟩ is 0.98, against 0.00 for a pure singlet), and no energy is corrected for that. The run of MoHF4⁺ with spin–orbit coupling didn't converge in its own spin, so its values lack that shift.", "ωB97M-V": 9.24, "PBE0-D3(BJ)": 9.31, "r²SCAN-D4": 9.58, "B2GP-PLYP-D3(BJ)": 9.36, "CCSD(T)": 9.36}, {"member": "WHF4", "ωB97M-V": 9.05, "PBE0-D3(BJ)": 8.88, "r²SCAN-D4": 8.67, "B2GP-PLYP-D3(BJ)": 8.9, "CCSD(T)": 8.98}], "agreement": {"margin": 0.05, "all methods": {"on_each_member's_sign": {"agree": 3, "disagree": 0}, "on_each_pair's_order": {"agree": 3, "disagree": 0}}, "PBE0-D3(BJ) against ωB97M-V": {"on_each_member's_sign": {"agree": 3, "disagree": 0}, "on_each_pair's_order": {"agree": 3, "disagree": 0}, "mean_difference": -0.04, "mean_absolute_difference_as_percent_of_the_mean_size": 0.9, "mean_absolute_difference_in_changes_between_members_as_percent_of_their_mean_size": 22.4}, "r²SCAN-D4 against ωB97M-V": {"on_each_member's_sign": {"agree": 3, "disagree": 0}, "on_each_pair's_order": {"agree": 3, "disagree": 0}, "mean_difference": 0.0133, "mean_absolute_difference_as_percent_of_the_mean_size": 2.8, "mean_absolute_difference_in_changes_between_members_as_percent_of_their_mean_size": 67.3}, "B2GP-PLYP-D3(BJ) against ωB97M-V": {"on_each_member's_sign": {"agree": 3, "disagree": 0}, "on_each_pair's_order": {"agree": 3, "disagree": 0}, "mean_difference": 0.0, "mean_absolute_difference_as_percent_of_the_mean_size": 1.1, "mean_absolute_difference_in_changes_between_members_as_percent_of_their_mean_size": 25.2}, "CCSD(T) against ωB97M-V": {"on_each_member's_sign": {"agree": 3, "disagree": 0}, "on_each_pair's_order": {"agree": 3, "disagree": 0}, "mean_difference": 0.02, "mean_absolute_difference_as_percent_of_the_mean_size": 0.7, "mean_absolute_difference_in_changes_between_members_as_percent_of_their_mean_size": 17.8}}}, {"quantity": "the adiabatic electron affinity, in eV", "methods_and_checks": ["Single points in PySCF, in a triple-zeta basis with diffuse functions (quadruple zeta for CCSD(T)), on ωB97X-D3(BJ) structures, with a shared spin–orbit shift and, unless the value is vertical, zero-point energy. A member may never have been made. Each ion has the lowest form that any start reached. Other isomers weren't searched for, and may lie lower. The check that follows covers only the members that are marked as within it. On 36 measured adiabatic electron affinities of transition metals' compounds (mostly oxides and carbonyls, with only two halides), ωB97M-V is off by a mean of 0.20 eV (9.8%), which passes the limit of 12% that was set beforehand, as do its trends."], "members": [{"member": "TaHF4", "ωB97M-V": 1.21, "PBE0-D3(BJ)": 1.1, "r²SCAN-D4": 1.04, "B2GP-PLYP-D3(BJ)": 1.11, "CCSD(T)": 1.17}, {"member": "MoHF4", "ωB97M-V": 3.21, "PBE0-D3(BJ)": 3.07, "r²SCAN-D4": 2.88, "B2GP-PLYP-D3(BJ)": 3.14, "CCSD(T)": 3.23}, {"member": "WHF4", "ωB97M-V": 2.37, "PBE0-D3(BJ)": 2.24, "r²SCAN-D4": 2.09, "B2GP-PLYP-D3(BJ)": 2.29, "CCSD(T)": 2.4}], "agreement": {"margin": 0.05, "all methods": {"on_each_member's_sign": {"agree": 3, "disagree": 0}, "on_each_pair's_order": {"agree": 3, "disagree": 0}}, "PBE0-D3(BJ) against ωB97M-V": {"on_each_member's_sign": {"agree": 3, "disagree": 0}, "on_each_pair's_order": {"agree": 3, "disagree": 0}, "mean_difference": -0.127, "mean_absolute_difference_as_percent_of_the_mean_size": 5.6, "mean_absolute_difference_in_changes_between_members_as_percent_of_their_mean_size": 1.5}, "r²SCAN-D4 against ωB97M-V": {"on_each_member's_sign": {"agree": 3, "disagree": 0}, "on_each_pair's_order": {"agree": 3, "disagree": 0}, "mean_difference": -0.26, "mean_absolute_difference_as_percent_of_the_mean_size": 11.5, "mean_absolute_difference_in_changes_between_members_as_percent_of_their_mean_size": 8.0}, "B2GP-PLYP-D3(BJ) against ωB97M-V": {"on_each_member's_sign": {"agree": 3, "disagree": 0}, "on_each_pair's_order": {"agree": 3, "disagree": 0}, "mean_difference": -0.0833, "mean_absolute_difference_as_percent_of_the_mean_size": 3.7, "mean_absolute_difference_in_changes_between_members_as_percent_of_their_mean_size": 1.5}, "CCSD(T) against ωB97M-V": {"on_each_member's_sign": {"agree": 3, "disagree": 0}, "on_each_pair's_order": {"agree": 3, "disagree": 0}, "mean_difference": 0.00333, "mean_absolute_difference_as_percent_of_the_mean_size": 1.3, "mean_absolute_difference_in_changes_between_members_as_percent_of_their_mean_size": 3.5}}}, {"quantity": "the peak of the total cross section for ionisation by electrons, in Å²", "methods_and_checks": ["The binary-encounter-Bethe (BEB) model, on PySCF's Hartree–Fock orbitals with its threshold moved to DFT's ionisation energy, or on G₀W₀'s levels from ωB97X-D3(BJ). Both have core potentials beyond Ne. On 1 measured peak cross section of a transition metal's compound, BEB on Hartree–Fock's levels is off by 0.30 Å² (2.0%), but that is too few to judge."], "members": [{"member": "TaHF4", "BEB on Hartree–Fock's levels": 7.31, "BEB on G₀W₀'s levels": 8.83}, {"member": "MoHF4", "BEB on Hartree–Fock's levels": 7.58, "BEB on G₀W₀'s levels": 9.38}, {"member": "WHF4", "BEB on Hartree–Fock's levels": 7.69, "BEB on G₀W₀'s levels": 9.4}], "agreement": {"BEB on G₀W₀'s levels against BEB on Hartree–Fock's levels": {"on_each_member's_sign": {"agree": 3, "disagree": 0}, "on_each_pair's_order": {"agree": 3, "disagree": 0}, "mean_difference": 1.68, "mean_absolute_difference_as_percent_of_the_mean_size": 22.3, "mean_absolute_difference_in_changes_between_members_as_percent_of_their_mean_size": 73.7}}}, {"quantity": "the mean static electronic polarisability, in Å³", "methods_and_checks": ["ωB97M-V without its VV10 term, in PySCF, with all electrons in x2c-TZVPPall and diffuse functions. The polarisability is the electronic part alone, from the dipole in small static fields. The check that follows covers only the members that are marked as within it. On 16 measured polarisabilities (of hydrides, halides, three metallocenes and OsO4), ωB97M-V is off by a mean of 0.31 Å³ (3.6%), which passes the limit of 6% that was set beforehand, as do its trends."], "members": [{"member": "TaHF4", "ωB97M-V": 6.16}, {"member": "MoHF4", "ωB97M-V": 6.43}, {"member": "WHF4", "ωB97M-V": 6.3}]}]}